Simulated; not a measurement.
{"formula": "Tl2PtU3O12", "space_group": "R-3m", "property": "orbital make-up of the electronic states", "method": {"name": "r²SCAN, with Löwdin's projections of the states", "program": "our DFT code", "known_error": "In our tests on 61 crystals, our DFT code and VASP agreed within 0.05 eV on a centre and 1 point on a share nine times in ten, but another choice of orbitals often changes a share by 10 to 60% of itself, and typically moves a centre by 0.1 eV, or by 0.3 for an early metal's d and 0.7 for a metal's p."}, "notes": ["Our DFT code projects the states on free atoms' orbitals, made orthogonal by Löwdin's method, and our own script averages over energy, so counts and shares are approximate.", "A shell's centre is the mean energy of the middle 80% of its filled states, over all its element's atoms, and its marks are the means around their 10% and 90% points. Its count includes its share of the bonds, so a formally empty shell has one too.", "What a shell has below the lowest energy that is counted, as in the 2s bands of N, O and F, is left out, so its count can be short.", "Energies are from the valence-band top, and states are counted down to −12 eV, or −17 for Tl 6s. A shell may have gaps between its marks, so its centre is a mean and needn't be a level. Weight in a distant band can pull a mark far out, and the centre too.", "In reality the 5f states of U are much changed by spin–orbit coupling and by correlation, which are left out, so their figures are only a rough guide.", "The shares of the highest filled and the lowest empty state are means over any states that are degenerate with them. Those within 0.3 eV can differ, since a flatter band nearby can outweigh that state.", "The rest of the states lies in shells that aren't named, such as most elements' outer s, or in no orbital, as between the atoms. Most metals' empty p shells aren't projected on, so their neighbours' counts and shares take in part of that weight.", "The d shell of U is wide enough to take in part of the neighbours' states, so its weight in the filled states can be too high.", "These states are calculated without spin–orbit coupling, which would split Pt 5d and Tl 6p.", "The remaining notes are on the crystal's structure and ground state.", "Where empty 5f levels set the gap, that in r²SCAN can be far narrower than a hybrid functional's, and we haven't tested it against measurement.", "With spin–orbit coupling a gap in r²SCAN is usually too narrow, so it needn't be nearer the real one than the gap without."], "values": {"filled_shells": {"Tl 6s": {"electrons_per_atom": 1.9, "centre_eV": -3.7, "lower_mark_eV": -5.3, "upper_mark_eV": -2.1}, "Tl 6p": {"electrons_per_atom": 0.3, "centre_eV": -2.89, "lower_mark_eV": -4.9, "upper_mark_eV": -1.1}, "Pt 5d": {"electrons_per_atom": 7.4, "centre_eV": -3.7, "lower_mark_eV": -6.3, "upper_mark_eV": -0.4}, "U 6d": {"electrons_per_atom": 1.7, "centre_eV": -3.87, "lower_mark_eV": -5.7, "upper_mark_eV": -2.0}, "U 5f": {"electrons_per_atom": 2.4, "centre_eV": -2.47, "lower_mark_eV": -4.1, "upper_mark_eV": -0.9}, "O 2p": {"electrons_per_atom": 4.5, "centre_eV": -2.79, "lower_mark_eV": -5.2, "upper_mark_eV": -1.0}}, "shares_within_0.3_eV_of_the_valence_band_top_percent": {"O 2p": 54, "Pt 5d": 32, "U 5f": 8, "U 6d": 2, "the rest": 4}, "shares_within_0.3_eV_of_the_conduction_band_bottom_percent": {"U 5f": 98, "Pt 5d": 1, "O 2p": 1, "the rest": 1}, "shares_of_the_highest_filled_state_percent": {"O 2p": 57, "Pt 5d": 27, "U 5f": 9, "Tl 6p": 1, "the rest": 6}, "shares_of_the_lowest_empty_state_percent": {"U 5f": 98, "Tl 6p": 1}}, "structure": {"cell": {"a": 7.902, "c": 17.974}, "sites": [["Tl", "6c", 0, 0, 0.338], ["Pt", "3a", 0, 0, 0], ["U", "9d", 0.5, 0, 0.5], ["O", "18h", 0.1202, 0.8798, 0.9388], ["O", "18h", 0.122, 0.878, 0.1975]], "relaxed_in": "r²SCAN", "starting_structure": "a calculated one from the Alexandria database"}, "ground_state": {"method": "r²SCAN", "program": "our DFT code", "energy_above_hull_meV_per_atom": 65, "magnetic_order": "none"}, "run_times": {"this_property": ["Our DFT code, r²SCAN single point with density of states (18 atoms, 4×4×4 k-mesh, 9×9×9 k-mesh for the density of states): 36 s on 16 vCPUs (Intel Xeon)."]}}